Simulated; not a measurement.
{"what": "The passage of one Mo atom through monolayer 1H-MoTe₂ with no defect.", "series": ["Metals through monolayer 1H-MoTe₂ with no defect (the metal changes)", "Mo through openings in monolayer 1H-MoTe₂ (the opening changes)", "Mo through sheets with no defect (the sheet changes)"], "method": "Plane-wave PAW DFT in our DFT code, with a smooth cutoff about 450 eV, Gaussian smearing of 0.01 eV, a dipole correction and a search for lower electronic states at each minimum and top. Structures, and every value that names no other method, are from r²SCAN+rVV10 on Γ alone, at its own lattice constant. The values of HSE06+rVV10, rev-vdW-DF2, RPBE are single points at those structures, and not their own minima or saddles. HSE06's rVV10 has our DFT code's own fitted damping. RPBE has no dispersion. Each value under energies includes the change that r²SCAN+rVV10 gave on a Γ-centred 3×3 k-mesh. The periodic cell is neutral, with one guest, and the sheet free-standing, with no substrate, metal film or field. Energies are static, with no zero-point or thermal terms, and with collinear spin and no spin–orbit coupling.", "search": "The learned potential PET-MAD-S 1.6 proposed the structures: it dropped the atom on up to ten spots of each face (or of one, where they're alike) and put it at 16 random places in the sheet, all within 2.6 Å of the cell's middle. The minima and tops given here were then relaxed in r²SCAN+rVV10, with every atom free and the cell fixed, the tops by a climbing elastic band. The atom was also dropped on any of the usual sites that those lacked in r²SCAN+rVV10 itself. The path is the lowest over all those hops, which may be joined through copies by symmetry. Hops that looked far lower than the highest weren't climbed. No path was tried on which the atom stays behind in place of one of the sheet's, so a lower route may exist.", "lab_check": "The barriers are unchecked, as we found no measured one for a metal's passage through a known opening. Against related measurements, mostly on supported sheets or bulk crystals, r²SCAN+rVV10 missed two of our marks. Taking a top under the free atom's energy plus 0.3 eV as passable, it gave 4 of 5 reported outcomes (3 of them inferred with DFT's help), but not the only one that was blocked, Au at bilayer silica. For K on graphene it gave a binding 46% (0.46 eV) stronger, and a height just over 7% lower, than those on graphite, against marks of 25% and 7%. It met our marks on 6 bond lengths in graphene's holes (1.2% off on average; 4 are EXAFS fits of N-doped carbon powders) and on adatoms' sites and magnetism (5 of 6 right, but not Co's site).", "known_errors": "The search can miss a lower path or minimum. A second one, with other random starts and twice the effort, moved 5 of 58 random cases' barriers by over 0.1 eV: one down by 0.4 eV (53%), and four up by 8 to 14%. Another learned potential led DFT to a barrier over 0.1 eV lower in 2 of 27 (by 4 to 5%), and to such a deeper minimum in 1 of 28 (by 7% of its binding). Cells about twice as large moved 10 barriers by 0.05 eV on average (1.5% of their mean, but 45% of the smallest), and their binding energies by up to 7%, though the cases that depend most on the k-mesh weren't among them. In 4 cases VASP, on the same structures, differed by up to 0.02 eV in the barrier (at most 8%) and up to 0.13 eV in the binding energy (29% of that one).", "definitions": "A minimum counts if the guest has pulled none of the sheet's atoms from its place, or else only where no other was found. A landing is the lowest such one that an atom dropped from that side relaxed into, which can lie within the sheet, or at which the proposed paths stopped at over 2.3 Å from the middle on that side, if the way from there has the same top. A barrier is the path's top over that landing, so it leaves out the energy to get away again afterwards. The binding energy is the free atom's and the empty sheet's, less that of the deepest minimum that counts, which needn't lie on the path. A height is over the sheet's middle plane, as that lies about the atom. The solid metal is bcc Mo.", "empty_sheet": {"cell": "Mo21Te42", "unstrained_lattice_constant_A": 3.54, "faces_are_alike": true, "widest_straight_channel_radius_to_the_nuclei_A": 2.04, "cell_moment_muB": {"r²SCAN+rVV10": 0.0, "HSE06+rVV10": 0.0, "rev-vdW-DF2": 0.0, "RPBE": 0.0}, "highest_filled_and_lowest_empty_level_from_the_upper_vacuum_eV": {"r²SCAN+rVV10": [-5.07, -3.9], "HSE06+rVV10": [-5.31, -3.77]}}, "free_atom_moment_muB": {"r²SCAN+rVV10": 6.0, "HSE06+rVV10": 6.0, "rev-vdW-DF2": 6.0, "RPBE": 6.0}, "outcome": "A trap lies on the path, out of which the atom has to climb about 4.0 eV in r²SCAN+rVV10, more than the barrier from above. In r²SCAN+rVV10 the cell's moment is 6 μB at the upper landing and 4 at the top, so the barrier assumes that the spin changes freely on the way. In its deepest minimum the guest has opened a bond of the sheet, and pushed one Mo 1.7 Å from its site. That minimum still counts, as each atom keeps at least half of its bonds.", "energies": {"barrier_from_above_eV": {"r²SCAN+rVV10": 1.07, "HSE06+rVV10": 1.02, "rev-vdW-DF2": 0.71, "RPBE": 0.95}, "binding_energy_eV": {"r²SCAN+rVV10": 3.81, "HSE06+rVV10": 4.42, "rev-vdW-DF2": 4.56, "RPBE": 3.27}, "top_over_the_free_atom_eV": {"r²SCAN+rVV10": 0.02, "HSE06+rVV10": -0.15, "rev-vdW-DF2": -0.47, "RPBE": 0.37}, "top_over_the_deepest_minimum_eV": {"r²SCAN+rVV10": 3.84, "HSE06+rVV10": 4.26, "rev-vdW-DF2": 4.09, "RPBE": 3.64}, "deepest_minimum_over_the_solid_metal_eV": {"r²SCAN+rVV10": 2.18}, "top_over_the_solid_metal_eV": {"r²SCAN+rVV10": 6.02}}, "agreement": {"barrier_from_above": "The 4 functionals span 0.36 eV (34% of r²SCAN+rVV10's value), and agree on the sign.", "binding_energy": "The 4 functionals span 1.29 eV (34% of r²SCAN+rVV10's value), and agree on the sign.", "top_over_the_free_atom": "The 4 functionals span 0.84 eV, and differ in sign."}, "landing_from_above": {"height_A": 3.69, "nearest_neighbours_A": {"Te": [2.85, 2.85, 2.85]}, "guest_hirshfeld_moment_muB": 4.57, "guest_bader_charge_e": 0.37, "largest_move_of_a_sheet_atom_A": 0.08, "cell_moment_muB": {"r²SCAN+rVV10": 6.0, "HSE06+rVV10": 6.0, "rev-vdW-DF2": 6.0, "RPBE": 6.0}, "highest_filled_and_lowest_empty_level_from_the_upper_vacuum_eV": {"r²SCAN+rVV10": [-4.21, -3.86], "HSE06+rVV10": [-4.2, -3.64]}}, "deepest_minimum": {"height_A": -0.0, "nearest_neighbours_A": {"Mo": [2.6, 2.63, 2.85], "Te": [2.7, 2.7, 2.74, 2.74, 2.85, 2.85]}, "guest_hirshfeld_moment_muB": 0.0, "guest_bader_charge_e": 0.59, "sheet_bonds_opened": ["Mo–Te from 2.72 to 4.18 Å", "Mo–Te from 2.72 to 4.18 Å"], "sheet_bonds_made": ["Mo–Mo from 3.54 to 2.59 Å", "Mo–Te from 4.46 to 2.85 Å", "Mo–Te from 4.46 to 2.85 Å", "Mo–Mo from 3.54 to 2.63 Å"], "largest_move_of_a_sheet_atom_A": 1.66, "cell_moment_muB": {"r²SCAN+rVV10": 0.0, "HSE06+rVV10": 0.0, "rev-vdW-DF2": 0.0, "RPBE": 0.0}, "highest_filled_and_lowest_empty_level_from_the_upper_vacuum_eV": {"r²SCAN+rVV10": [-4.66, -4.04], "HSE06+rVV10": [-5.01, -3.97]}}, "top_of_the_path": {"height_A": 2.65, "nearest_neighbours_A": {"Te": [2.5, 2.55, 2.7], "Mo": [3.02]}, "guest_hirshfeld_moment_muB": 2.98, "guest_bader_charge_e": 0.49, "sheet_bonds_opened": ["Mo–Te from 2.72 to 3.46 Å"], "largest_move_of_a_sheet_atom_A": 0.79, "cell_moment_muB": {"r²SCAN+rVV10": 4.0, "HSE06+rVV10": 4.0, "rev-vdW-DF2": 4.0, "RPBE": 4.0}, "highest_filled_and_lowest_empty_level_from_the_upper_vacuum_eV": {"r²SCAN+rVV10": [-4.57, -3.81], "HSE06+rVV10": [-4.9, -3.73]}, "energy_of_bending_the_sheet_alone_eV": 2.08}, "path": {"about": "From above to below, in r²SCAN+rVV10, without the finer mesh. Energies count from the landing from above, and the images' include the smearing's entropy.", "steps": [{"minimum_eV": 0.0, "height_A": 3.69, "nearest_neighbours_A": {"Te": [2.85, 2.85, 2.85]}}, {"hop": "climbed", "top_eV": 1.06, "images_height_A": [3.69, 4.1, 3.73, 2.65, 1.25, 0.78, 0.49, -0.0, -0.0], "images_eV": [0.0, 0.19, 0.18, 1.06, -0.29, -1.69, -1.61, -2.54, -2.3], "images_cell_moment_muB": [6.0, 6.0, 6.0, 4.0, 2.0, 0.0, 0.0, 0.0, 2.0], "its_dips_relaxed": [{"minimum_eV": -1.81, "height_A": 0.77, "nearest_neighbours_A": {"Mo": [2.46, 2.47, 3.03], "Te": [2.56, 2.71, 2.81, 2.84]}}, {"minimum_eV": -2.91, "height_A": -0.0, "nearest_neighbours_A": {"Mo": [2.6, 2.63, 2.85], "Te": [2.7, 2.7, 2.74, 2.74, 2.85, 2.85]}}]}, {"minimum_eV": -2.3, "height_A": -0.0, "nearest_neighbours_A": {"Mo": [2.49, 2.53, 2.54], "Te": [2.71, 2.71, 2.71, 2.71, 2.76, 2.76]}}, {"hop": "a copy of another by symmetry", "top_eV": 1.06, "images_height_A": [0.0, 0.0, -0.49, -0.78, -1.25, -2.65, -3.73, -4.1, -3.69], "images_eV": [-2.3, -2.54, -1.61, -1.69, -0.29, 1.06, 0.18, 0.19, 0.0], "images_cell_moment_muB": [2.0, 0.0, 0.0, 0.0, 2.0, 4.0, 6.0, 6.0, 6.0], "its_dips_relaxed": [{"minimum_eV": -1.81, "height_A": -0.77, "nearest_neighbours_A": {"Mo": [2.46, 2.47, 3.03], "Te": [2.56, 2.71, 2.81, 2.84]}}, {"minimum_eV": -2.91, "height_A": 0.0, "nearest_neighbours_A": {"Mo": [2.6, 2.63, 2.85], "Te": [2.7, 2.7, 2.74, 2.74, 2.85, 2.85]}}]}, {"minimum_eV": 0.0, "height_A": -3.69, "nearest_neighbours_A": {"Te": [2.85, 2.85, 2.85]}}]}, "structures": {"about": "Cartesian positions in Å, from r²SCAN+rVV10, of the guest and of 24 of the sheet's atoms about its way.", "cell": [[15.928, 3.065, 0.0], [-10.619, 12.261, 0.0], [0.0, 0.0, 18.0]], "empty": ["Mo 0.00 2.04 0.00", "Te 1.77 1.02 1.80", "Te 1.77 1.02 -1.80", "Te 0.00 4.09 1.80", "Te 0.00 4.09 -1.80", "Mo 5.31 -1.02 0.00", "Mo 3.54 2.04 0.00", "Te 5.31 1.02 1.80", "Te 5.31 1.02 -1.80", "Te -3.54 -2.04 1.80", "Te -3.54 -2.04 -1.80", "Mo 0.00 -4.09 0.00", "Te 1.77 -5.11 1.80", "Te 1.77 -5.11 -1.80", "Mo -1.77 -1.02 0.00", "Te 0.00 -2.04 1.80", "Te 0.00 -2.04 -1.80", "Mo -3.54 2.04 0.00", "Te -1.77 1.02 1.80", "Te -1.77 1.02 -1.80", "Mo 3.54 -4.09 0.00", "Mo 1.77 -1.02 0.00", "Te 3.54 -2.04 1.80", "Te 3.54 -2.04 -1.80"], "landing_from_above": ["Mo 1.76 -1.02 3.74", "Mo -0.03 2.05 0.01", "Te 1.77 1.09 1.83", "Te 1.77 1.01 -1.75", "Te -0.01 4.10 1.79", "Te -0.01 4.08 -1.80", "Mo 5.33 -1.00 0.01", "Mo 3.57 2.05 0.01", "Te 5.33 1.04 1.81", "Te 5.31 1.02 -1.80", "Te -3.56 -2.04 1.79", "Te -3.53 -2.04 -1.80", "Mo 0.01 -4.12 0.01", "Te 1.77 -5.13 1.81", "Te 1.77 -5.11 -1.80", "Mo -1.79 -1.00 0.00", "Te -0.06 -2.08 1.82", "Te 0.01 -2.04 -1.75", "Mo -3.54 2.04 -0.01", "Te -1.79 1.03 1.81", "Te -1.77 1.02 -1.80", "Mo 3.53 -4.12 0.01", "Mo 1.77 -1.02 0.06", "Te 3.60 -2.08 1.83", "Te 3.53 -2.04 -1.76"], "deepest_minimum": ["Mo 0.29 -0.22 0.00", "Mo 0.12 2.41 0.00", "Te 1.85 1.11 1.76", "Te 1.85 1.11 -1.76", "Te 0.02 4.24 1.91", "Te 0.02 4.24 -1.91", "Mo 5.42 -0.90 0.00", "Mo 3.68 2.13 0.00", "Te 5.34 1.09 1.84", "Te 5.34 1.09 -1.84", "Te -3.73 -2.11 1.89", "Te -3.73 -2.11 -1.89", "Mo -0.38 -4.20 0.00", "Te 1.78 -4.97 1.70", "Te 1.78 -4.96 -1.70", "Mo -2.09 -1.27 0.00", "Te -0.22 -2.14 1.88", "Te -0.22 -2.14 -1.88", "Mo -3.53 2.04 0.00", "Te -1.67 0.98 1.70", "Te -1.67 0.98 -1.70", "Mo 3.91 -4.14 0.00", "Mo 1.72 -2.68 0.00", "Te 3.63 -1.99 1.76", "Te 3.63 -1.99 -1.76"], "top_of_the_path": ["Mo 0.46 -0.17 2.80", "Mo 0.06 2.10 0.20", "Te 2.08 1.64 2.19", "Te 1.78 1.00 -1.56", "Te -0.01 4.22 1.87", "Te 0.00 4.02 -1.73", "Mo 5.31 -0.97 0.06", "Mo 3.66 2.13 0.04", "Te 5.40 1.07 1.83", "Te 5.31 1.02 -1.80", "Te -3.62 -2.11 1.82", "Te -3.53 -2.04 -1.81", "Mo -0.02 -4.24 -0.08", "Te 1.78 -5.19 1.75", "Te 1.82 -5.10 -1.87", "Mo -1.81 -1.13 0.07", "Te -0.20 -2.44 1.83", "Te -0.04 -2.10 -1.76", "Mo -3.54 2.04 0.02", "Te -1.82 1.00 1.94", "Te -1.67 1.00 -1.64", "Mo 3.53 -4.09 0.00", "Mo 1.56 -1.10 0.15", "Te 3.48 -2.03 1.84", "Te 3.46 -1.96 -1.69"]}, "run_times": ["relaxation with r²SCAN+rVV10 in our DFT code (3 atoms): 9 s on 8 vCPUs (AMD EPYC).", "starting structures, relaxed by the learned potential PET-MAD-S 1.6 (63 atoms): 33 s on 4 vCPUs (AMD EPYC).", "r²SCAN+rVV10 relaxations in our DFT code, with searches for lower electronic states, 8 runs (63 to 64 atoms): 117 to 748 s each on 16 vCPUs (AMD EPYC).", "a search for resting places and paths, by the learned potential PET-MAD-S 1.6 (64 atoms): 88 s on 8 vCPUs (Intel Xeon).", "r²SCAN+rVV10 climbing elastic band in our DFT code, with a search for lower electronic states at its top (64 atoms): 2,517 s on 16 vCPUs (AMD EPYC).", "single points in our DFT code, with searches for lower electronic states, by r²SCAN+rVV10, rev-vdW-DF2, RPBE, 5 runs (1 to 64 atoms): 29 to 664 s each on 16 vCPUs (AMD EPYC).", "HSE06+rVV10 single point in our DFT code, started from r²SCAN+rVV10's, with searches for lower electronic states, 4 runs (1 to 64 atoms): 16 to 96 s each on one H200.", "HSE06+rVV10 single point in our DFT code, started from r²SCAN+rVV10's, with searches for lower electronic states (64 atoms): 74 s on one H100.", "single points in our DFT code, with searches for lower electronic states, by r²SCAN+rVV10 (63 atoms): 127 s on 16 vCPUs (AMD EPYC).", "r²SCAN+rVV10 relaxation of the solid metal in our DFT code (1 atoms): 9 s on 8 vCPUs (AMD EPYC)."]}